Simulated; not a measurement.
{"formula": "Ba2Ti13O22", "space_group": "Cmce", "property": "a calculation that gave no result", "of": {"calculation": "relaxation and ground state"}, "method": {"name": "r²SCAN+U (U = 1.4 eV on Ti)", "program": "dft"}, "structure": {"cell": {"a": 11.671, "b": 10.061, "c": 14.12}, "sites": [["Ba", "8f", 0, 0.169, 0.4126], ["Ti", "4a", 0, 0, 0], ["Ti", "8d", 0.2598, 0, 0], ["Ti", "8f", 0, 0.1677, 0.6662], ["Ti", "16g", 0.1294, 0.0711, 0.176], ["Ti", "16g", 0.2481, 0.177, 0.6527], ["O", "8e", 0.25, 0.4753, 0.25], ["O", "8f", 0, 0.0045, 0.7496], ["O", "8f", 0, 0.1601, 0.0978], ["O", "16g", 0.121, 0.0963, 0.581], ["O", "16g", 0.1238, 0.0866, 0.9197], ["O", "16g", 0.1281, 0.2472, 0.2483], ["O", "16g", 0.2477, 0.1481, 0.0905]], "relaxed_in": null, "starting_structure": "a measured one from the Crystallography Open Database"}, "notes_on_the_results": {"notes": ["It was stopped before it finished."]}, "run_times": {"relaxation_and_ground_state": ["The learned potential PET-MAD, first guess at the structure, which DFT may not use (74 atoms): 18 s on 4 vCPUs (AMD EPYC).", "r²SCAN+U single point, 23 runs (spin-polarised): from 5.0 min (148 atoms, 24 k-points, light settings) to 1.8 h (74 atoms, 48 k-points, light settings) on 32 vCPUs, summing to 16 h.", "r²SCAN+U single point, 21 runs (74 atoms, 48 k-points, spin-polarised, light settings): 2.0 to 28 min each on 16 vCPUs (AMD EPYC), summing to 3.6 h.", "r²SCAN+U search for the lowest filling of the orbitals (74 atoms, 4 k-points, spin-polarised, light settings): 25 min on 16 vCPUs (AMD EPYC).", "r²SCAN+U single point, 38 runs: from 27 s (74 atoms, 48 k-points, light settings) to 12 min (74 atoms, 48 k-points, spin-polarised, light settings) on 16 vCPUs (AMD EPYC), summing to 2.5 h.", "r²SCAN+U relaxation (74 atoms, 48 k-points, spin-polarised, 8 steps): 3.0 min on 16 vCPUs (AMD EPYC).", "r²SCAN+U single point, with its SCF unconverged, 19 runs (74 atoms, 48 k-points, spin-polarised, light settings): 8.3 to 45 min each on 16 vCPUs (AMD EPYC), summing to 8.8 h.", "Together these used 768 vCPU-hours."]}}